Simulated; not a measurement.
{"title": "Selective deposition: a molecule's loss from a full layer of BuSH [butanethiol] on bare W(110), by H₂O [water]", "notation": "A star marks what is bound to the surface. Where an atom or a bond is called the face's, it may be the layer's.", "scope": "Only a few sorts of loss were searched, and “the by-product” is whatever leaves the layer. The co-reactant has to react within the layer. Any that splits elsewhere on the metal and diffuses in is left out. No other isomer of what leaves was searched.", "series": [{"series": "Selective deposition: a molecule's loss from a layer of BuSH [butanethiol] on each surface, by H₂O [water]", "what_changes": "the surface"}, {"series": "Selective deposition: a molecule's loss from a layer of each inhibitor on bare W(110), by H₂O [water]", "what_changes": "the inhibitor"}, {"series": "Selective deposition: a molecule's loss from a layer of BuSH [butanethiol] on bare W(110), by each co-reactant", "what_changes": "the co-reactant"}], "method": {"slab": "The slab was cut from the bulk crystal, with 4 atomic layers. The lowest 2 are held at the bulk's places. Its pattern was then repeated in a wider cell. It carries a layer of C₄H₉S from BuSH, held by S–W bonds (BuSH → C₄H₉S* + ½ H₂), with 9 in the cell, or 6.1 per nm². Learned potentials proposed that packing, and it's full by our own criterion. For each sort of loss up to three molecules were tried, from the half that the potential finds better held (or the nearest pairs, for a disulfide), and the easiest is given. A weaker one may go sooner, and the last ones later. For this record DFT relaxed all but the 42 held atoms of the slab's 210 (W₈₄C₃₆H₈₁S₉), in a periodic cell of 12.94 by 12.94 Å at 118° (1.48 nm²) that is 30 Å high.", "dft": "Plane-wave PAW DFT, with a cutoff of 540 eV (around which the plane waves fade out), a 2×2 mesh of k-points shifted from Γ by 0.5 and 0.5 of a step, Gaussian smearing of 0.2 eV and a dipole correction. Each gas is one molecule in a box, at the same cutoff. Structures were converged on r²SCAN+rVV10's own forces, to 0.03 eV/Å unless a doubt says otherwise, by our optimiser, in which a learned potential only chooses the next point. Each energy is then a single point with a search for lower electronic states, magnetic ones included. The values in optB88-vdW, rev-vdW-DF2 and RPBE are such single points on r²SCAN+rVV10's structures, and not those methods' own minima or saddles. RPBE has no dispersion term, so can put a state that dispersion binds, as it does a large adsorbed molecule, far too high.", "search_for_poses": "The bound state is the lowest unreacted one that the searches for reactions met, so only places near the reacting sites were tried.", "search_for_reactions": "The sorts of reaction were chosen by rule, from the molecule's groups and the face's sites. Each was searched with the potential PET-MAD (PET-MAD-S 1.6, learned from r²SCAN without spin), with D3(BJ) added, from many docked starts at a few sites of each kind, by climbing from half-made bonds and by driving them. DFT followed the likeliest paths of the likeliest sorts, going by their tops and by how firmly their products are held. A product is its own path's, and a lower one may lie at another site. A saddle has a negative curvature in DFT, and was followed down on both sides. No barrier was searched for between the gas, the bound state and a path's own start. A lower path, or another reaction altogether, may exist.", "warnings": "The optimiser's points go through the program's interface for dynamics, which can warn of a trajectory's energy whenever the search jumps to an unrelated structure. A real change of electronic state at a given structure shows against its single point, and is then listed as a doubt.", "states": "All of these are r²SCAN+rVV10's, unless a key names another method. An atom's number is its place in the cell, and a bonded neighbour is any atom within about 1.3 times the sum of the covalent radii, which at a saddle can be a mere contact. Energies count from the surface before the step, with any arriving gas far away. An imaginary wavenumber is from DFT's curvature along a direction that the optimiser's model gave, so its size is a lower limit. Where a molecule has no bound empty level, its LUMO is a state of its box. A d band's centre is taken from 10 eV below the Fermi level to 5 eV above. The dipole is the whole cell's, and is positive where its positive end is on top. Lists of vibrations hold the other atoms still, and so can give a smaller imaginary one. Positions are those of the molecule and the atoms that hold it, with the vacuum along +z."}, "known_errors": ["This method's transition states missed our check against measurements: r²SCAN+rVV10 put 18 of 19, mostly of small molecules on silicon and metals, lower against the gas than experiments do, and was off by 0.38 eV on average (76% of their mean size, or 3.7 decades in a rate at 250 °C), and rev-vdW-DF2 by 0.30 eV (59%). A second check judged r²SCAN+rVV10's mean errors by pass marks that we fixed beforehand. Its measurements are mostly of small molecules, and its desorptions mostly of weakly bound ones, near 200 K. The 55 free-energy barriers to desorption from metals were 22% off, mostly too high, which passes, but is no better than guessing one value for all (rev-vdW-DF2 was 30% off, mostly too low, and misses). Without Au and Ag r²SCAN+rVV10's error is 32%, which would miss. The 31 on bare oxides and graphite were 18% off, which passes (rev-vdW-DF2 was 29% off, and misses). The 20 prefactors of desorption were 1.5 decades off, mostly too high, which only just passes, but is no better than guessing one value for all. The 16 free-energy barriers to a first reaction on metals were 26% off, mostly too low, which misses (rev-vdW-DF2 was 26% off, mostly too low, and misses). The 14 free-energy barriers to a layer's decomposition on metals were 51% off, mostly too high, which misses, and is no better than guessing one value for all (rev-vdW-DF2 was 50% off, and misses). The worst was four times too high, in a perfect layer that left its fragments no free site, and 3 more layers gave no value. The 10 chances that a precursor reacts at a collision were 4.2 decades off, too high in 8, which misses, and is no better than guessing one value for all (rev-vdW-DF2 was 4.0 decades off, too high in 8, and misses). About half of those references are our estimates from the dose that saturates a face, whereas the calculation is for its best site. The 12 chances that H₂ or CH₄ reacts at a collision with a metal were 1.6 decades off, too high in 12, which passes (rev-vdW-DF2 was 1.0 decades off, too high in 10, and passes). The 43 full layers' densities were 27% off, which misses. On metals the outcome was right for 42 of 43 molecules that react on heating, and 18 of 27 that leave whole, which misses. Another 5 of its slowest cases hadn't ended. No rate was checked for a precursor of Mo, Ru or Hf, on a native oxide, or for any precursor on a layer.", "Outside the rates, energies are electronic ones, extrapolated to no smearing, with no zero-point, thermal or entropy terms and no spin–orbit coupling. They hold for this slab and coverage, and the slab's size wasn't varied for this case.", "The layer is one small, perfect patch, and its neighbours' rearranging adds noise to every energy. A molecule beside a gap, a step or an earlier loss may go much sooner. One that has made further bonds to the face or to its neighbours, which this layer leaves out, may go much later.", "These are calculated steps on ideal slabs, and no forecast of whether or where a film grows, even where the methods agree. A rule that we built on such steps called 22 of 50 published cases of selective deposition rightly (44%), where always saying “no selectivity” gets 25."], "doubts": ["Some of these results are doubtful; see the notes after them."], "binding": {"value": {"quantity": "adsorption energy, which is negative where it binds. With its sign turned it's the barrier to desorption, if none lies in the way of adsorption"}, "held_by": "1 bond between its O and the face's W and 3 hydrogen bonds between its H and the face's S", "shortest_distances_Å": {"its O to the face's W": 2.35, "its H to the face's S": 2.35}, "states": {"the surface alone": {"bonded_neighbours_Å": {"W75": "S187 2.46, 10 W at 2.66 to 3.18"}, "bader_charges_e": {"W75": 0.15}, "work_function_eV": 2.52, "d_band_centres_from_the_fermi_level_eV": {"W75": -0.42}, "dipole_e_Å": 2.07}, "the free molecule": {"bonded_neighbours_Å": {"O211": "H212 0.96, H213 0.96", "H213": "O211 0.96"}, "bader_charges_e": {"O211": -1.13, "H213": 0.57}, "homo_lumo_gap_eV": {"r²SCAN+rVV10": 7.22}}, "the bound molecule": {"bonded_neighbours_Å": {"W75": "O211 2.35, 10 W at 2.70 to 3.17", "O211": "H212 0.98, H213 0.98, W75 2.35", "H213": "O211 0.98"}, "bader_charges_e": {"W75": 0.24, "O211": -1.21, "H213": 0.58, "sum over the atoms from the gas": -0.04}, "work_function_eV": 2.69, "dipole_e_Å": 1.94}}, "vibrations": {"method": "r²SCAN+rVV10, harmonic, with imaginary wavenumbers written as negative", "moving_atoms": "H3O", "zero_point_energy_less_the_reactants_eV": 0.09, "wavenumbers_per_cm": [3543, 3475, 3017, 1574, 1141, 1111, 675, 590, 268, 255, 222, 148]}, "positions_Å": "W75 4.41 10.32 12.67; O211 4.69 10.10 15.00; H212 4.81 9.13 15.01; H213 5.62 10.42 14.97"}, "reactions": [{"sort": "the group's replacement by the co-reactant", "equation": "C₄H₉S* + H₂O → BuSH + OH*", "reacting_bonds": {"where_the_path's_search_began": "at a W atom bonded to one S and ten W, for the first molecule that was tried", "bonds_to_form": ["H212–S173"], "bonds_to_break": ["O211–H212"], "pairs_that_the_search_drew_together": ["O211–W74"], "bonds_free_to_break_or_stay": ["S173–W70", "S173–W74", "S173–W79"]}, "outcome": "One saddle was found on the path.", "values": [{"quantity": "barrier, from the bound molecule to the highest saddle"}, {"quantity": "energy of the highest saddle, from the reactants apart", "eV": {"optB88-vdW": 0.39, "rev-vdW-DF2": 0.48, "RPBE": 1.41}}, {"quantity": "reaction energy with all the products on the surface, from the reactants apart"}, {"quantity": "reaction energy with the by-product in the gas, from the reactants apart"}, {"quantity": "desorption energy of the by-product, which includes the surface's relaxation afterwards, with no barrier searched for"}], "states": [{"state": "the path's start", "is": "a minimum", "energy_eV": 0.14, "lengths_Å": {"H212–S173": 2.01, "O211–H212": 1.0, "O211–W74": 2.24, "S173–W70": 3.41, "S173–W74": 3.72, "S173–W79": 2.45}}, {"state": "the saddle", "is": "a saddle", "lengths_Å": {"O211–W74": 2.05, "S173–W70": 3.43, "S173–W74": 3.61, "S173–W79": 2.54}, "angles_deg": {"O211–H212–S173": 146, "W70–S173–H212": 69, "W74–S173–H212": 43, "W79–S173–H212": 90}, "imaginary_wavenumber_per_cm": 468, "bonded_neighbours_Å": {"W70": "S131 2.47, 10 W at 2.66 to 3.19", "W74": "O211 2.05, 10 W at 2.69 to 3.19", "W79": "S173 2.54, 10 W at 2.69 to 3.22", "O211": "H213 0.96, W74 2.05", "H212": "S173 1.45"}, "bader_charges_e": {"W70": 0.24, "W74": 0.42, "W79": 0.22, "S173": -0.34, "O211": -1.2, "H212": 0.31}, "work_function_eV": 2.59, "dipole_e_Å": 2.02}, {"state": "the path's end", "is": "a minimum", "lengths_Å": {"H212–S173": 1.35, "O211–H212": 2.25, "O211–W74": 1.97, "S173–W70": 3.5, "S173–W74": 3.65, "S173–W79": 2.54}, "bonded_neighbours_Å": {"W70": "S131 2.47, 10 W at 2.65 to 3.19", "W74": "O211 1.97, 10 W at 2.67 to 3.20", "W79": "S173 2.54, 10 W at 2.67 to 3.21", "S173": "H212 1.35, C172 1.83, W79 2.54", "O211": "H213 0.96, W74 1.97", "H212": "S173 1.35"}, "bader_charges_e": {"W70": 0.23, "W74": 0.48, "W79": 0.19, "S173": -0.08, "O211": -1.17, "H212": 0.04}, "work_function_eV": 2.53, "dipole_e_Å": 2.07}, {"state": "the surface after the step", "is": "a minimum", "lengths_Å": {"O211–W74": 2.16}, "bonded_neighbours_Å": {"W70": "S131 2.46, 10 W at 2.66 to 3.17", "W74": "O211 2.16, 10 W at 2.67 to 3.19", "W79": "O211 2.16, 10 W at 2.68 to 3.18", "O211": "H213 0.97, W79 2.16, W74 2.16"}, "bader_charges_e": {"W70": 0.25, "W74": 0.28, "W79": 0.32, "O211": -1.21}, "work_function_eV": 2.55, "dipole_e_Å": 2.05, "other_bonds_since_the_reactants": "W79–O211 formed"}, {"state": "the leaving gas", "is": "a molecule of C₄H₁₀S", "lengths_Å": {"H212–S173": 1.34}, "bonded_neighbours_Å": {"S173": "H212 1.34, C172 1.82", "H212": "S173 1.34"}, "bader_charges_e": {"S173": 0.0, "H212": -0.06}, "homo_lumo_gap_eV": {"r²SCAN+rVV10": 5.43}}], "vibrations_at_its_top": {"method": "r²SCAN+rVV10, harmonic, with imaginary wavenumbers written as negative", "moving_atoms": "C4H11OS", "zero_point_energy_less_the_reactants_eV": -0.02, "wavenumbers_per_cm": [3802, 3173, 3083, 3077, 3054, 3053, 3018, 3009, 3002, 2980, 1580, 1496, 1487, 1479, 1460, 1441, 1395, 1371, 1325, 1310, 1278, 1238, 1207, 1120, 1093, 1065, 1026, 1003, 910, 872, 799, 754, 710, 630, 571, 483, 467, 330, 303, 292, 268, 240, 202, 154, 140, 133, 121, 106, 85, 68, -463]}, "positions_Å": {"the saddle": "W70 4.62 7.65 12.68; W74 7.35 6.01 12.74; W79 7.10 8.68 12.73; C169 6.85 7.65 19.87; C170 7.00 8.34 18.52; C171 7.85 7.51 17.56; C172 8.22 8.18 16.25; S173 6.73 8.54 15.24; H174 6.40 6.66 19.75; H175 7.82 7.51 20.35; H176 6.22 8.22 20.55; H177 7.47 9.32 18.66; H178 6.02 8.52 18.07; H179 8.77 7.24 18.08; H180 7.34 6.56 17.35; H181 8.86 7.54 15.64; H182 8.74 9.12 16.41; O211 7.27 5.86 14.78; H212 6.61 7.09 15.15; H213 6.81 5.06 15.04", "the surface after the step": "W70 4.61 7.65 12.67; W74 7.31 6.02 12.68; W79 7.13 8.70 12.68; O211 7.29 7.37 14.38; H213 8.17 7.52 14.75"}}], "notes_on_the_results": {"doubts": ["The layer is crowded, in that its weakest molecule gains 0.6 eV less than a lone one in r²SCAN+rVV10. Any one molecule's loss can relieve that, so a fast loss may only thin the layer.", "The face has rearranged under the bound molecule, in that 1 of its W–S bonds parted. The binding includes that, and no barrier to it was searched for."]}, "run_times": ["r²SCAN+rVV10 relaxation, with the learned potential PET-MAD choosing the steps, 6 runs (198 to 213 atoms): 304 to 2,094 s each on 16 vCPUs (AMD EPYC, Intel Xeon).", "r²SCAN+rVV10 single point, with a search for lower electronic states, 9 runs (198 to 213 atoms): 1,227 to 3,851 s each on 16 vCPUs (AMD EPYC, Intel Xeon).", "r²SCAN+rVV10 relaxation of a molecule in the DFT code, with the learned potential PET-MAD choosing the steps, 2 runs (3 to 15 atoms): 14 to 53 s each on 8 vCPUs (AMD EPYC, Intel Xeon).", "r²SCAN+rVV10 single point of a molecule in the DFT code, with a search for lower electronic states, 2 runs (3 to 15 atoms): 15 to 44 s each on 8 vCPUs (AMD EPYC, Intel Xeon).", "search for the step's paths with the learned potential PET-MAD and D3(BJ) (213 atoms): 8,683 s on 32 vCPUs (AMD EPYC).", "r²SCAN+rVV10 search for saddles and their ends in the DFT code, with the learned potential PET-MAD choosing the steps (213 atoms): 8,817 s on 16 vCPUs (Intel Xeon).", "anneals by molecular dynamics, and relaxations with a learned potential, and not DFT (198 atoms): 41 s on one shared H100.", "rev-vdW-DF2 single point of a molecule in the DFT code, with a search for lower electronic states, 2 runs (3 to 15 atoms): 9 to 38 s each on 8 vCPUs (AMD EPYC, Intel Xeon).", "optB88-vdW single point of a molecule in the DFT code, with a search for lower electronic states, 2 runs (3 to 15 atoms): 16 to 42 s each on 8 vCPUs (AMD EPYC, Intel Xeon).", "RPBE single point of a molecule in the DFT code, with a search for lower electronic states, 2 runs (3 to 15 atoms): 6 to 17 s each on 8 vCPUs (AMD EPYC, Intel Xeon).", "rev-vdW-DF2 single point, with a search for lower electronic states (210 atoms): 2,229 s on 16 vCPUs (Intel Xeon).", "optB88-vdW single point, with a search for lower electronic states (210 atoms): 878 s on 16 vCPUs (AMD EPYC).", "RPBE single point, with a search for lower electronic states (210 atoms): 1,030 s on 16 vCPUs (Intel Xeon).", "rev-vdW-DF2 single points on 4 structures in the DFT code, with a search for lower electronic states (213 atoms): 10,003 s on 16 vCPUs (Intel Xeon).", "optB88-vdW single points on 4 structures in the DFT code, with a search for lower electronic states (213 atoms): 9,103 s on 16 vCPUs (Intel Xeon).", "RPBE single points on 4 structures in the DFT code, with a search for lower electronic states (213 atoms): 7,046 s on 16 vCPUs (Intel Xeon).", "r²SCAN+rVV10 force constants by finite differences in the DFT code, 8 runs (198 to 213 atoms): 405 to 10,298 s each on 16 vCPUs (AMD EPYC, Intel Xeon).", "r²SCAN+rVV10 force constants by finite differences in the DFT code, 2 runs (3 to 15 atoms): 57 to 1,031 s each on 8 vCPUs (AMD EPYC, Intel Xeon)."]}